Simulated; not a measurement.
{"formula": "CsKPuF6", "space_group": "P-31c", "property": "refractive index and optical absorption", "method": {"name": "r²SCAN by independent particles, moved to HSE06's gap, without excitons, local fields, phonons or spin–orbit coupling", "program": "dft", "known_error": "We have no test on magnets, and in our tests on 54 other crystals with direct gaps over 1.2 eV, it missed the refractive index measured below the gap by 3% on average."}, "notes": ["Spin–orbit coupling, which is left out, splits a partly filled f shell, and may change the gap and this spectrum markedly.", "The onsets share the error of HSE06's gap. We have no test on such magnets, and in our tests on four magnetic dioxides of actinides HSE06 missed the measured gap by 0.3 eV on average.", "The remaining notes are on the crystal's structure and ground state.", "A partly filled 5f shell has several states in r²SCAN, and a calculation can end in one that is up to 0.1 eV per atom above the lowest, with another gap and another ranking of the magnetic orders.", "r²SCAN puts the filled 5f levels of plutonium too high and the empty ones too low, so the real gap may be much wider than r²SCAN's, as it was by 1.5 to 2 eV in our tests of three dioxides.", "With spin–orbit coupling a gap in r²SCAN is usually too narrow, so it needn't be nearer the real one than the gap without.", "r²SCAN can choose the wrong magnetic order, or give one to a crystal that really has none."], "caution": "Some of these results are doubtful; see the notes after them.", "structure": {"cell": {"a": 6.671, "c": 11.413}, "sites": [["Cs", "2b", 0, 0, 0], ["K", "2c", "1/3", "2/3", 0.25], ["Pu", "2d", "2/3", "1/3", 0.25], ["F", "12i", 0.0535, 0.4003, 0.6483]], "relaxed_in": "r²SCAN", "starting_structure": "a calculated one from the Alexandria database"}, "values": {"refractive_index_at_long_wavelengths": 1.4, "electronic_permittivity": 1.95, "refractive_index_at_589_nm": 1.41, "refractive_index_at_589_nm_by_polarisation": {"across c": 1.41, "along c": 1.39}, "birefringence_at_long_wavelengths": 0.027, "birefringence_at_589_nm": 0.029, "abbe_number": 79, "onset_of_direct_absorption_at_1_per_μm_eV": 6.96, "onset_above_band_gap_eV": 2.96, "onset_of_direct_absorption_at_10_per_μm_eV": 7.69, "direct_absorption_at_589_nm_per_μm": 0, "efficiency_of_an_ideal_solar_cell_0.5_μm_thick_by_direct_absorption_percent": 0.0}, "ground_state": {"method": "r²SCAN", "program": "dft", "energy_above_hull_meV_per_atom": 66, "magnetic_order": "ferromagnetic", "kind_of_order_is_decided_in_this_method": false}, "notes_on_the_results": {"notes": ["Every transition is moved up by 2.50 eV, which makes the least direct gap 4.00 eV, as in HSE06. That is also its band gap.", "The transition across r²SCAN's least direct gap, at Γ, is forbidden or nearly so: its Kane energy 2|p|²/m is under 0.01 eV. No transition at that point up to 3.0 eV higher has a mean Kane energy of 1 eV.", "Direct absorption that is under 1 per μm, but can still matter in a thick piece, begins at the least direct gap of 4.00 eV.", "Some polarisation reaches 1 per μm at 6.92 eV, but from 7.20 to 7.35 eV none does, and only at 7.41 eV do they all. In between, the strongest absorption falls back to 0.46 per μm, at 7.30 eV.", "Up to 11 eV, the mean ε₂, smoothed by 0.1 eV, has 5 peaks, of which the lowest in energy and the most prominent are 0.32 at 7.7 eV, 1.7 at 9.3 eV, 0.95 at 9.9 eV and 0.91 at 10.4 eV.", "The shift exceeds the gap that it corrects, so the strength of the absorption near the edge is uncertain. Where that absorption is strong, the index is uncertain too, even at long wavelengths. In a magnet one shift for all transitions is crude, and those within an ion's own shell, which colour many such crystals, are missing. Its magnetic order, with its orbitals, has less symmetry than the given structure, and so adds to any difference between polarisations. Domains, or warmth, would average that part out. With Pu, spin–orbit coupling could lower the edge by anything from almost nothing to about 1.2 eV, and no value from this spectrum is corrected for that. If p, d or f levels of Pu form a band edge, spin–orbit coupling mixes them, which can brighten a weak or forbidden transition, though not one that parity forbids, and can shrink the spread between polarisations. r²SCAN misplaces the f levels of Pu, so the transitions from or to them are unreliable.", "A weaker band lies below the main absorption, and the onset at 1 per μm may be either's.", "The remaining notes are on the crystal's structure and ground state.", "The ground state's moments on plutonium are the spins alone, without the orbital moments that spin–orbit coupling brings. The real moments on plutonium, and their order, may be quite different, or they may vanish.", "The magnetic order is undecided, since the lowest states are too close to rank with confidence.", "A distortion to a lower symmetry strains the crystal by up to 1.5% and shifts atoms by up to 0.05 Å, which is averaged out in the structure that is given."]}, "run_times": {"this_property": ["HSE06 single point with band energies, 2 runs (18 atoms, 18 k-points, bands at 6 k-points, spin-polarised): 7.8 to 9.9 min each on 16 vCPUs.", "PBEsol+U single point, 2 runs (18 atoms, 12 k-points, spin-polarised): 11 to 17 s each on 4 vCPUs (AMD EPYC).", "PBEsol+U search for the lowest filling of the orbitals (18 atoms, 12 k-points, spin-polarised, light settings): 57 s on 4 vCPUs (AMD EPYC).", "r²SCAN single point with independent-particle optics, 2 runs (18 atoms, 108 k-points, spin-polarised): 1.9 min (1 k-point for the optics, 56 empty bands) and 21 min (105 empty bands, k·p interpolation between the k-points) on 16 vCPUs (Intel Xeon).", "Together these used 11 vCPU-hours."]}}